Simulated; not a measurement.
{"formula": "CaLa2SnN", "space_group": "P4/mmm", "property": "orbital make-up of the electronic states", "method": {"name": "r²SCAN+rVV10, with Löwdin's projections of the states", "program": "our DFT code", "known_error": "In our tests on 61 crystals, our DFT code and VASP agreed within 0.05 eV on a centre and 1 point on a share nine times in ten, but another choice of orbitals often changes a share by 10 to 60% of itself, and typically moves a centre by 0.1 eV, or by 0.3 for an early metal's d and 0.7 for a metal's p."}, "notes": ["Our DFT code projects the states on free atoms' orbitals, made orthogonal by Löwdin's method, and our own script averages over energy, so counts and shares are approximate.", "A shell's centre is the mean energy of the middle 80% of its filled states, over all its element's atoms, and its marks are the means around their 10% and 90% points. Its count includes its share of the bonds, so a formally empty shell has one too.", "What a shell has below the lowest energy that is counted, as in the 2s bands of N, O and F, is left out, so its count can be short.", "Energies are from the Fermi level, and states are counted down to −12 eV, or −17 for Sn 5s. A shell may have gaps between its marks, so its centre is a mean and needn't be a level. Weight in a distant band can pull a mark far out, and the centre too.", "Densities of states are of both spins, and are converged to about 5%, except beside narrow peaks and in dips. Those at the Fermi level are averaged over about 0.1 eV, so beside a steep edge they take in its tail.", "The rest of the states lies in shells that aren't named, such as most elements' outer s, or in no orbital, as between the atoms. Most metals' empty p shells aren't projected on, so their neighbours' counts and shares take in part of that weight.", "The empty d shell of Ca is projected on for the shares, and not for the counts.", "The d shells of Ca and La are wide enough to take in part of the neighbours' states, so their weight in the filled states and at the Fermi level can be too high.", "The f shell of La is empty in the free atom, so its count is mixed in from other states, and its weight in the filled states and at the Fermi level depends much on the projection.", "These states are calculated without spin–orbit coupling, which would split Sn 5p."], "values": {"filled_shells": {"La 5d": {"electrons_per_atom": 2.0, "centre_eV": -2.36, "lower_mark_eV": -5.2, "upper_mark_eV": -0.3}, "La 4f": {"electrons_per_atom": 0.2, "centre_eV": -2.27, "lower_mark_eV": -3.8, "upper_mark_eV": -0.5}, "Sn 5s": {"electrons_per_atom": 1.4, "centre_eV": -7.38, "lower_mark_eV": -7.7, "upper_mark_eV": -6.9}, "Sn 5p": {"electrons_per_atom": 3.3, "centre_eV": -2.05, "lower_mark_eV": -2.9, "upper_mark_eV": -1.4}, "N 2p": {"electrons_per_atom": 4.1, "centre_eV": -3.24, "lower_mark_eV": -4.2, "upper_mark_eV": -2.1}}, "states_at_the_fermi_level_per_eV_per_atom": 0.44, "mean_states_per_eV_per_atom_in_ranges_from_the_fermi_level": {"−1.5 to 0 eV": 0.22, "−0.3 to 0 eV": 0.36, "0 to 0.3 eV": 0.53, "0 to 1.5 eV": 0.96}, "shares_at_the_fermi_level_percent": {"La 5d": 68, "Ca 3d": 13, "La 4f": 7, "Sn 5p": 5, "N 2p": 1, "the rest": 5}, "states_at_the_fermi_level_per_eV_per_atom_of_its_element": {"Ca 3d": 0.28, "La 5d": 0.75, "La 4f": 0.077, "Sn 5s": 0.008, "Sn 5p": 0.11, "N 2p": 0.03}}, "structure": {"cell": {"a": 5.077, "c": 4.921}, "sites": [["Ca", "1a", 0, 0, 0], ["La", "2e", 0, 0.5, 0.5], ["Sn", "1c", 0.5, 0.5, 0], ["N", "1b", 0, 0, 0.5]], "relaxed_in": "r²SCAN+rVV10", "starting_structure": "a calculated one from the Alexandria database"}, "ground_state": {"method": "r²SCAN+rVV10", "program": "our DFT code", "energy_above_hull_meV_per_atom": 11, "magnetic_order": "none"}, "notes_on_the_results": {"notes": ["Within 1.5 eV of the Fermi level the density of states, per eV and atom and averaged over about 0.1 eV, is highest (1.44) at +1.15 eV. Within 1.5 eV of the Fermi level it is lowest (0.027) at −0.95 eV."]}, "run_times": {"this_property": ["Our DFT code, r²SCAN+rVV10 single point with density of states, 2 runs (5 atoms, 7×7×7 k-mesh, 2,366-point k-mesh for the density of states): 31 to 46 s each on 4 vCPUs (AMD EPYC).", "Of these, the runs added for the analysis of the shells (methods run: r²SCAN+rVV10) used 2.1 vCPU-minutes.", "Of these, the runs added for the analysis of the Fermi level (methods run: r²SCAN+rVV10) used 3.1 vCPU-minutes.", "A calculation may also rest on runs that weren't added for it."]}}